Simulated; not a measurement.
{"formula": "C15H18ClF2NO", "space_group": "C2", "property": "band gap", "method": {"name": "HSE06, without phonons or spin–orbit coupling, but for the values that name the coupling", "program": "dft", "known_error": "In our tests on crystals of molecules or rare-gas atoms, HSE06's gap was 2 to 4.6 eV narrower than our G₀W₀'s and 3.8 narrower than one measured band gap, though 0.3 above one edge of absorption."}, "notes": ["Coordinates of k are in the reciprocal axes of the conventional cell."], "values": {"band_gap_eV": 5.04, "gap_type": "indirect", "valence_top_at": "zone-boundary point k = (1, 0, −0.5)", "conduction_bottom_at": "Γ", "least_direct_gap_eV": 5.08, "least_direct_gap_at": "Γ", "band_gap_with_spin_orbit_eV": 5.03}, "structure": {"cell": {"a": 14.669, "b": 11.413, "c": 8.807, "beta": 117.15}, "sites": [["C", "4c", 0.0647, 0, 0.3286], ["C", "4c", 0.071, 0.3934, 0.8328], ["C", "4c", 0.0872, 0.6639, 0.301], ["C", "4c", 0.1123, 0.9893, 0.2089], ["C", "4c", 0.1183, 0.2485, 0.6965], ["C", "4c", 0.123, 0.6198, 0.1907], ["C", "4c", 0.1239, 0.488, 0.7804], ["C", "4c", 0.1374, 0.6347, 0.4733], ["C", "4c", 0.148, 0.0912, 0.1471], ["C", "4c", 0.1399, 0.9527, 0.5042], ["C", "4c", 0.1757, 0.3344, 0.6409], ["C", "4c", 0.2099, 0.5496, 0.2531], ["C", "4c", 0.2223, 0.5602, 0.535], ["C", "4c", 0.2275, 0.0188, 0.2847], ["C", "4c", 0.2387, 0.0202, 0.5747], ["H", "4c", -0.0071, 0.9511, 0.275], ["H", "4c", 0.0042, 0.4312, 0.8384], ["H", "4c", 0.0207, 0.7213, 0.2531], ["H", "4c", 0.0469, 0.092, 0.3382], ["H", "4c", 0.0709, 0.5223, 0.6556], ["H", "4c", 0.0864, 0.6449, 0.0574], ["H", "4c", 0.087, 0.1795, 0.6008], ["H", "4c", 0.0894, 0.9153, 0.1213], ["H", "4c", 0.1124, 0.6723, 0.5613], ["H", "4c", 0.1231, 0.3571, 0.958], ["H", "4c", 0.1082, 0.9563, 0.5947], ["H", "4c", 0.1257, 0.3698, 0.5151], ["H", "4c", 0.1525, 0.5606, 0.8709], ["H", "4c", 0.1704, 0.2099, 0.8192], ["H", "4c", 0.1545, 0.8598, 0.493], ["H", "4c", 0.2407, 0.5177, 0.1696], ["H", "4c", 0.2427, 0.2933, 0.6406], ["H", "4c", 0.2374, 0.8979, 0.1134], ["O", "4c", 0.0346, 0.303, 0.708], ["N", "4c", 0.2127, 0.4351, 0.7644], ["Cl", "4c", 0.1617, 0.8078, 0.9015], ["F", "4c", 0.1312, 0.2008, 0.1834], ["F", "4c", 0.1403, 0.0874, 0.9888]], "relaxed_in": "r²SCAN+rVV10", "starting_structure": "a measured one from the Crystallography Open Database"}, "ground_state": {"method": "r²SCAN+rVV10", "program": "dft", "energy_above_hull_meV_per_atom": 225, "band_gap_eV": 4.09, "magnetic_order": "none"}, "notes_on_the_results": {"notes": ["The gap with spin–orbit coupling is HSE06's, less the 0.01 eV that the coupling takes from the gap in r²SCAN on this structure.", "The remaining notes are on the crystal's structure and ground state.", "Its volume ends 6% smaller than in the measured structure from which it began. The calculation leaves out thermal and zero-point expansion."]}, "run_times": {"this_property": ["HSE06 single point with band energies (76 atoms, 12 k-points, bands at 3 k-points): 88 s on 32 vCPUs (Intel Xeon).", "r²SCAN single point, 2 runs (76 atoms): 16 s (18 k-points) and 23 s (75 k-points) on 16 vCPUs.", "r²SCAN single point with band energies, 2 runs (76 atoms, 18 k-points): 33 s (bands at 10 k-points) and 51 s (bands at 45 k-points) on 16 vCPUs (Intel Xeon).", "r²SCAN+SOC single point with band energies (76 atoms, 18 k-points, with a search for the band edges over many further k-points): 2.2 min on 16 vCPUs (AMD EPYC).", "Together these used 1.9 vCPU-hours.", "Of these, the runs added for a study of the band edges with spin–orbit coupling (methods run: r²SCAN, r²SCAN+SOC) used 68 vCPU-minutes.", "A calculation may also rest on runs that weren't added for it."]}}